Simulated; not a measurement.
{"formula": "C8H15B9O2Ru", "space_group": "P2_1", "property": "effective masses", "method": {"name": "r²SCAN+rVV10 without spin–orbit coupling or phonons, as the bare bands' conductivity masses, averaged over each edge's carriers at 300 K", "program": "The DFT code and BoltzTraP2 26.3.1"}, "notes": ["A carrier's mass is the harmonic mean over directions.", "The distance to the next band is the least at one k-point, among the states within 0.1 eV of the edge.", "A density-of-states mass gives the effective density of states at 300 K, and can lie under the conductivity mass where a band isn't parabolic.", "Values are capped at 50 mₑ. A heavier mass is only rough, and the interpolation's noise can make it far too light.", "The remaining notes are on the crystal's structure and ground state.", "In a crystal of molecules, the gap in r²SCAN+rVV10 was typically 35 to 45% narrower than by G₀W₀ in our tests."], "structure": {"cell": {"a": 7.035, "b": 10.89, "c": 8.454, "beta": 95.47}, "sites": [["Ru", "2a", 0.2352, -0.0017, 0.4551], ["H", "2a", 0.0325, 0.6846, 0.8602], ["H", "2a", 0.0332, 0.6964, 0.5186], ["H", "2a", 0.0751, 0.3394, 0.6754], ["H", "2a", 0.0817, 0.3902, 1.0024], ["H", "2a", 0.1537, 0.6663, 0.1386], ["H", "2a", 0.1682, 0.581, 0.7557], ["H", "2a", 0.193, 0.096, 0.9522], ["H", "2a", 0.31, 0.256, 0.5095], ["H", "2a", 0.3107, 0.8225, 0.8828], ["H", "2a", 0.3182, 0.2477, 0.1675], ["H", "2a", 0.3497, 0.7306, 0.4461], ["H", "2a", 0.3721, 0.4656, 0.6177], ["H", "2a", 0.4075, 0.5119, 0.9507], ["H", "2a", 0.4258, 0.2425, 0.8286], ["H", "2a", 0.5163, 0.2029, 0.2994], ["B", "2a", 0.0672, 0.8944, 0.0758], ["B", "2a", 0.0767, 0.8661, 0.2838], ["B", "2a", 0.2026, 0.7696, 0.1632], ["B", "2a", 0.2287, 0.0136, 0.0416], ["B", "2a", 0.2953, 0.8599, 0.013], ["B", "2a", 0.3152, 0.8126, 0.3542], ["B", "2a", 0.4478, 0.8137, 0.1825], ["B", "2a", 0.4629, 0.9654, 0.1065], ["B", "2a", 0.4774, 0.9382, 0.3149], ["C", "2a", 0.0248, 0.6165, 0.7647], ["C", "2a", 0.0561, 0.9634, 0.6012], ["C", "2a", 0.0601, 0.1691, 0.3929], ["C", "2a", 0.1064, 0.0096, 0.2066], ["C", "2a", 0.2511, 0.2028, 0.4083], ["C", "2a", 0.3371, 0.0508, 0.2246], ["C", "2a", 0.3651, 0.186, 0.266], ["C", "2a", 0.4258, 0.0061, 0.6282], ["O", "2a", 0.0546, 0.4419, 0.312], ["O", "2a", 0.4529, 0.5006, 0.2721]], "relaxed_in": "r²SCAN+rVV10", "starting_structure": "a measured one from the Crystallography Open Database"}, "values": {"electron_mass_mₑ": 3.6, "electron_masses_by_direction_mₑ": {"at 2° from c": 1.9, "along b": 4.8, "at 2° from the normal to the bc plane": 9.4}, "electron_density_of_states_mass_mₑ": 3.5, "effective_density_of_conduction_states_at_300_K_per_cm3": 1.7e+20, "conduction_bottom_at": "Γ", "distance_to_the_next_conduction_band_eV": 0.0, "hole_mass_mₑ": 24, "hole_masses_by_direction_mₑ": {"along b": 10, "at 5° from [101]": "over 50", "at 5° from [10−1]": "over 50"}, "hole_density_of_states_mass_mₑ": 16, "effective_density_of_valence_states_at_300_K_per_cm3": 1.7e+21, "valence_top_at": "Γ", "distance_to_the_next_valence_band_eV": 0.0}, "ground_state": {"method": "r²SCAN+rVV10", "program": "dft", "energy_above_hull_meV_per_atom": 295, "magnetic_order": "none"}, "notes_on_the_results": {"notes": ["Holes, whose edge lies at Γ: 10.2 mₑ along b, 65 at 5° from [101] and 93 at 5° from [10−1], with a harmonic mean of 24.2. Their density-of-states mass, with all bands and valleys, is 16.3 mₑ. At the edge's own wavevector, the next band lies 0.09 eV lower. Among the states within 0.1 eV of the edge, that vertical distance falls to zero.", "The remaining notes are on the crystal's structure and ground state.", "Its volume ends 6% smaller than in the measured structure from which it began. The calculation leaves out thermal and zero-point expansion."], "on_the_method": {"known_error": "We have no test on crystals of molecules or on bands as narrow as its electrons' and holes', whose masses depend strongly on the functional, and whose real carriers often hop as small polarons."}}, "run_times": {"this_property": ["r²SCAN+rVV10 single point with band energies, 6 runs (70 atoms, 20 k-points): from 31 s (bands at 1 k-point) to 4.8 min (bands at 320 k-points) on 16 vCPUs (Intel Xeon), summing to 12 min.", "BoltzTraP2, band interpolation and Boltzmann transport (70 atoms, 7 bands, 389 irreducible k-points): 3 s on 4 vCPUs (Intel Xeon).", "Together these used 3.3 vCPU-hours."]}}